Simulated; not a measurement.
{"formula": "RbCdIn2Cl5", "space_group": "I4/mcm", "property": "orbital make-up of the electronic states", "method": {"name": "r²SCAN+rVV10, with Löwdin's projections of the states", "program": "our DFT code", "known_error": "In our tests on 61 crystals, our DFT code and VASP agreed within 0.05 eV on a centre and 1 point on a share nine times in ten, but another choice of orbitals often changes a share by 10 to 60% of itself, and typically moves a centre by 0.1 eV, or by 0.3 for an early metal's d and 0.7 for a metal's p."}, "notes": ["Our DFT code projects the states on free atoms' orbitals, made orthogonal by Löwdin's method, and our own script averages over energy, so counts and shares are approximate.", "A shell's centre is the mean energy of the middle 80% of its filled states, over all its element's atoms, and its marks are the means around their 10% and 90% points. Its count includes its share of the bonds, so a formally empty shell has one too.", "In our tests against measurement (in arXiv:1505.05245 and arXiv:2007.11150), r²SCAN put the d states of Zn and Cd 1.6 to 3.2 eV too high.", "Energies are from the valence-band top, and states are counted down to −17 eV. A shell may have gaps between its marks, so its centre is a mean and needn't be a level. Weight in a distant band can pull a mark far out, and the centre too.", "The shares of the highest filled and the lowest empty state are means over any states that are degenerate with them. Those within 0.3 eV can differ, since a flatter band nearby can outweigh that state.", "These states are calculated without spin–orbit coupling, which would split In 5p and Rb 4p.", "The remaining notes are on the crystal's structure and ground state.", "The gap of a halide in r²SCAN+rVV10 is typically 25 to 35% too narrow, by our tests."], "caution": "Some of these results are doubtful; see the notes after them.", "values": {"filled_shells": {"Rb 4p": {"electrons_per_atom": 6.0, "centre_eV": -10.39, "lower_mark_eV": -10.4, "upper_mark_eV": -10.3}, "Cd 4d": {"electrons_per_atom": 10.0, "centre_eV": -8.72, "lower_mark_eV": -8.8, "upper_mark_eV": -8.1}, "In 5s": {"electrons_per_atom": 1.8, "centre_eV": -2.59, "lower_mark_eV": -5.3, "upper_mark_eV": -0.5}, "In 5p": {"electrons_per_atom": 0.9, "centre_eV": null, "lower_mark_eV": null, "upper_mark_eV": -1.8}, "Cl 3p": {"electrons_per_atom": 5.6, "centre_eV": -3.19, "lower_mark_eV": -4.9, "upper_mark_eV": -2.0}}, "shares_within_0.3_eV_of_the_valence_band_top_percent": {"In 5s": 57, "Cl 3p": 38, "In 5p": 2, "the rest": 2}, "shares_within_0.3_eV_of_the_conduction_band_bottom_percent": {"In 5p": 43, "Cl 3p": 14, "In 5s": 2, "the rest": 42}, "shares_of_the_highest_filled_state_percent": {"In 5s": 58, "Cl 3p": 40, "the rest": 2}, "shares_of_the_lowest_empty_state_percent": {"In 5p": 34, "Cl 3p": 15, "the rest": 51}}, "structure": {"cell": {"a": 8.071, "c": 15.469}, "sites": [["Rb", "4a", 0, 0, 0.25], ["Cd", "4b", 0, 0.5, 0.25], ["In", "8h", 0.1545, 0.6545, 0], ["Cl", "4c", 0, 0, 0], ["Cl", "16l", 0.1702, 0.6702, 0.3495]], "relaxed_in": "r²SCAN+rVV10", "starting_structure": "a calculated one from the Alexandria database"}, "ground_state": {"method": "r²SCAN+rVV10", "program": "our DFT code", "energy_above_hull_meV_per_atom": 44, "magnetic_order": "none"}, "notes_on_the_results": {"notes": ["Part of In 5p lies far down, among the s bands, which pull its lower mark down to −15.5 eV, and can pull its centre too, which comes out at −5.65 eV, so neither is given as a value.", "The highest energy at which Rb 4p holds most of the states is −10.31 eV, and the next band begins 1.50 eV above that.", "The rest of the states lies in shells that aren't named, such as most elements' outer s, or in no orbital, as between the atoms. At the conduction-band bottom it is so large that the named shells are a poor description. Most metals' empty p shells aren't projected on, so their neighbours' counts and shares take in part of that weight."]}, "run_times": {"this_property": ["Our DFT code, r²SCAN+rVV10 single point with density of states (18 atoms, 4×4×4 k-mesh, 8×8×8 k-mesh for the density of states): 18 s on 16 vCPUs (AMD EPYC)."]}}